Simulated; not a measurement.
{"step": "(CH3)2NNH2* → N(CH3)2* + NH2*", "covered_by": "Me-amd*, 4 in the cell, or 2.5 a nm²", "abbreviations": {"Me-amd": "N,N'-dimethylacetamidinate, C4H9N2"}, "face": "Ir(111)", "about": "Part of a network of reactions for the thermal atomic layer deposition of Ir on itself. The slab was cut from the crystal at rev-vdW-DF2's lattice (a = 3.859 Å), and is 11.1 Å thick, with its lowest 67% of atoms held. In rev-vdW-DF2's tests of this slab with Cl, CO and an adatom, a finer k-mesh than the energies' moved an energy of adsorption by up to 0.02 eV (1.0%), a wider cell (where the site was the same) by 0.05 eV (2.3%), and more held layers by 0.06 eV (2.9%), where the percentages are of those energies' mean size.", "method": "Plane-wave PAW DFT in our DFT code. rev-vdW-DF2 made the structures and vibrations, from starts that learned potentials proposed, and r²SCAN+rVV10, optB88-vdW and RPBE are single points on those structures. optB88-vdW is close kin to rev-vdW-DF2, so their agreement shows little. RPBE has no dispersion, so it binds large fragments too weakly, to the slab and to each other. A star marks what is adsorbed. Energies are electronic, with no zero-point energy unless they say so. PET-MAD ran with D3 dispersion. The slab is Ir150, with its lowest 100 atoms held, in a cell of 1.61 nm² by 30 Å, with a dipole correction. Its k-mesh is 2×2 shifted for structures and 3×3 shifted for energies, which are extrapolated from a Gaussian smearing of 0.2 eV. Each energy had a search for lower electronic states. rev-vdW-DF2's also tested for a magnet, and the other methods have spin only where it found one. In a bond or a structure the slab's atoms are marked (s) and the layer's (l), and z is from the slab's highest atom under the layer alone. Atoms count as bonded within 1.22 times the sum of their covalent radii plus 0.1 Å, and hollows of different stacking aren't told apart. Wavenumbers are with the slab held still, so by the reduced mass the stretch of a bond to one of its atoms is too low, by up to about half where that atom is much the lighter. The layer is held still too, so the stretch of a heavy atom's bond to one of its light atoms can be several times too low. The layer's copies are spectators, and whatever the equation names is added to them. Every structure has that same count, which stay whole on the slab but are arranged anew, and its energy is taken against the layer alone, as its own search arranged it, which needn't be the lowest way. What is added can squeeze the spectators into the rest of a small cell, which can cost more than on a wide face at this coverage. Only a metal atom that is added, bare or in a complex, may bond to spectators, and not if one of its ligands is their like. Any other bond to one counts as another species, and so as another step. Whether such a layer would form, or last at a process's temperature, isn't tested here. Each reactant and product is at its lowest found, in a cell of its own with the whole layer.", "the_layer_alone_in_rev-vdW-DF2": {"copies_by_their_bonds": {"N to 1 Ir (×2)": 4}}, "search": "The learned potential PET-MAD began 18 scans and 40 guesses with the bonds half made, tried tops in 80 further arrangements of the spectators, and refined the lowest. DFT tried 3 of its lowest paths, and a lower one may exist. Moves between sites, of the spectators too, are taken to be faster than the step.", "known_errors": ["Against 15 barriers of small molecules on Ru, Rh, Ir and NiAl, derived from measurements (three are those of functionals that match molecular beams, one of them RPBE), the mean absolute error was 0.41 eV (46% of the mean size) in rev-vdW-DF2, 0.50 (55%) in r²SCAN+rVV10, 0.35 (39%) in optB88-vdW and 0.16 (18%) in RPBE. On average rev-vdW-DF2 put the 7 from the gas 0.56 eV (77%) too low, the 5 splittings on the surface 0.29 eV (31%) too low and the 3 recombinations 0.28 eV (22%) too high. In rev-vdW-DF2, 29 differences between them of over 0.2 eV (0.87 on average) were 58% off, and 86% had the right sign. So rev-vdW-DF2 missed our pass mark (0.2 eV and 25%, with differences under 50% off and 85% right in sign). RPBE met it. Trends between faces are barely tested. No measured case had a halogen, a precursor or a large ligand, or was on Mo or a silicide.", "That check is of clean faces. Among spectators only two values were checked, water's binding among O on Ru and CO's barrier to burning among O on Rh (with 0.44 of a layer, against the measured 0.5), and the mean absolute error was 0.18 eV (20% of the mean size) in rev-vdW-DF2, 0.33 (37%) in r²SCAN+rVV10, 0.18 (21%) in optB88-vdW and 0.27 (30%) in RPBE. These are too few for a pass.", "A lower arrangement may exist. A fragment that is no step's reactant has seldom had such a start.", "Of 161 random states and tops on covered faces, a search twice as long from another seed found one lower by over 0.1 eV for 29 (18%), by 1.12 eV at most, and only a higher one for 25. It found one for 1 of the 2 that had none.", "In 14 random cases with no spin in the narrower cells, VASP's r²SCAN+rVV10 gave the saddles' heights over their two ends within 0.008 eV of this program's on average (1.0% of their mean size), and 0.04 eV at worst."], "outcome": "The top is a saddle that was converged on DFT's forces, with a negative curvature along its mode. DFT relaxations from its two sides gave the structures before and after it. Those could stop at 0.05 eV/Å, so either may be a shelf and no true minimum.", "top_above_the_reactants_eV": {"covered": {"rev-vdW-DF2": 0.21, "r²SCAN+rVV10": 0.21, "optB88-vdW": 0.23, "RPBE": 0.5, "range": "0.29 eV, 101% of their mean size (0.02 eV without RPBE)"}, "clean": {"rev-vdW-DF2": 0.2, "r²SCAN+rVV10": 0.29, "optB88-vdW": 0.17, "RPBE": 0.2}}, "top_above_the_free_molecule_eV": {"covered": {"rev-vdW-DF2": -0.82, "r²SCAN+rVV10": -1.1, "optB88-vdW": -0.9, "RPBE": 1.19, "range": "2.29 eV, 228% of their mean size (0.28 eV without RPBE)", "signs": "differ, but only by RPBE's"}, "clean": {"rev-vdW-DF2": -1.65, "r²SCAN+rVV10": -1.91, "optB88-vdW": -1.66, "RPBE": -0.27}}, "rise_of_the_top_from_the_clean_face_eV": {"rev-vdW-DF2": 0.82, "r²SCAN+rVV10": 0.81, "optB88-vdW": 0.76, "RPBE": 1.46, "range": "0.70 eV, 73% of their mean size (0.06 eV without RPBE)", "signs": "agree"}, "rates": {"about": "By transition-state theory, at kT/h over the highest in free energy of the top and the two sides, with no tunnelling, diffusion or count of equivalent paths. Where two fragments meet, a constant is per site, and is to be multiplied by both coverages. The adsorbate's atoms vibrate harmonically on a rigid slab, with imaginary modes and those under 50 cm⁻¹ raised to that, which understates the entropy of what is loosely bound. They leave out the layer's own vibrations and the entropy of its arrangements. The products apart have no energy here, so no rise to them is counted.", "°C": [200, 300, 400], "forward": {"rev-vdW-DF2_zero_point_change_to_the_top_eV": -0.07, "rev-vdW-DF2_prefactor_over_the_top_at_300_°C_per_s": "3.2e+12", "log10_rate_constant_per_s": {"rev-vdW-DF2": [11.0, 11.3, 11.5], "r²SCAN+rVV10": [11.0, 11.3, 11.5], "optB88-vdW": [10.8, 11.1, 11.4], "RPBE": [7.8, 8.7, 9.3], "range": [3.2, 2.6, 2.2], "range_without_RPBE": [0.2, 0.2, 0.1]}}, "from_the_gas": {"about": "Of an ideal gas that is trapped at every collision, and then either leaves or takes this step, on 15 sites a nm². It assumes a free way to where the path begins, which may be a ready hole in the layer, so the real chance may be orders of magnitude lower.", "collisions_per_site_and_s_at_10_Pa": [10000.0, 9500.0, 8700.0], "log10_chance_per_collision_if_the_way_in_is_free": {"rev-vdW-DF2": [0.0, 0.0, -0.1], "r²SCAN+rVV10": [0.0, 0.0, 0.0], "optB88-vdW": [0.0, 0.0, 0.0], "RPBE": [-18.6, -16.2, -14.6], "range": [18.6, 16.2, 14.6], "range_without_RPBE": [0.0, 0.0, 0.1]}}}, "in_rev-vdW-DF2": {"apart": {"(CH3)2NNH2*": "N to 1 Ir", "NH2*": "N to 2 Ir"}, "along_the_path": {"before": {"eV_against_the_top_on_the_structures_mesh": -0.15, "parting_N5–N10_Å": 1.5, "bonded": "N to 1 Ir (×2)"}, "top": {"eV_against_the_top_on_the_structures_mesh": 0.0, "parting_N5–N10_Å": 1.8, "bonded": "N to 1 Ir (×2)"}, "after": {"eV_against_the_top_on_the_structures_mesh": -0.49, "parting_N5–N10_Å": 2.75, "bonded": "N to 1 Ir (×2)"}}, "at_the_top": {"bonds_to_the_slab_Å": {"N5–Ir(s)": [2.11], "N10–Ir(s)": [2.02]}, "own_bonds_Å": {"C1–N5": 1.47, "N5–C6": 1.47, "N5–N10": 1.8}, "bader_charge_e": 0.05, "bader_charges_e": {"C1": 0.28, "N5": -0.69, "C6": 0.28, "N10": -0.72}, "work_function_eV": {"the_layer_alone": 3.1, "with_it": 2.73}, "wavenumbers_cm-1": "363i 122 132 165 239 247 280 325 348 404 485 531 627 880 905 968 985 1058 1117 1153 1177 1351 1373 1386 1402 1409 1422 1436 2850 2877 2923 2976 3007 3008 3277 3391", "to_the_nearest_spectators_Å": ["H8–H(l) 1.92", "H3–H(l) 2.24", "H12–H(l) 2.29"], "structure_Å": "C1 0.00 0.00 2.82; H2 0.29 0.35 3.83; H3 -0.53 0.79 2.26; H4 -0.67 -0.87 2.91; N5 1.19 -0.42 2.07; C6 1.93 -1.40 2.88; H7 2.17 -0.99 3.88; H8 2.83 -1.71 2.34; H9 1.29 -2.28 2.99; N10 2.18 1.08 1.96; H11 1.66 1.75 2.53; H12 3.05 0.80 2.43; Ir(s) 0.99 -0.82 0.01; Ir(s) 2.37 1.52 -0.01; H(l) 4.68 -1.18 2.22; H(l) -0.28 2.84 3.13; H(l) 4.73 2.34 2.23"}}, "notes": ["Some of the clean face's values are from a cell of another width.", "In RPBE the reactant lies above the free molecule at this structure, so barriers and rates from that state mean little there."], "doubts": ["The barrier to getting through the layer from the gas has no estimate here, and may be what limits this step."], "run_times": ["a search for a fragment's layers with the learned potential PET-MAD (270 atoms): 10,262 s on 16 vCPUs (AMD EPYC).", "anneals by molecular dynamics, and relaxations with a learned potential, and not DFT (210 atoms): 48 s on one shared H100.", "relaxations with a learned potential, and not DFT (210 atoms): 1 s on one shared H100.", "rev-vdW-DF2 relaxation of a slab in our DFT code, 4 runs (210 atoms): 426 to 557 s each on 16 vCPUs (AMD EPYC).", "rev-vdW-DF2 single point on a slab in our DFT code, with a search for lower electronic states, 2 runs (210 to 222 atoms): 833 to 1,086 s each on 32 vCPUs (AMD EPYC, Intel Xeon).", "a search for a fragment's poses with the learned potential PET-MAD (162 atoms): 706 s on 16 vCPUs (Intel Xeon).", "a search for a step's saddles with the learned potential PET-MAD, 2 runs (162 to 222 atoms): 2,829 to 3,577 s each on 16 vCPUs (AMD EPYC).", "a search for a fragment's poses among spectators with the learned potential PET-MAD (222 atoms): 1,415 s on 16 vCPUs (AMD EPYC).", "rev-vdW-DF2 search for a saddle and its ends in our DFT code, with the learned potential PET-MAD choosing the steps (222 atoms): 2,691 s on 16 vCPUs (AMD EPYC).", "r²SCAN+rVV10 single point on a slab in our DFT code, with a search for lower electronic states, 2 runs (210 to 222 atoms): 612 to 703 s each on 32 vCPUs (Intel Xeon).", "optB88-vdW single point on a slab in our DFT code, with a search for lower electronic states, 2 runs (210 to 222 atoms): 145 to 194 s each on 32 vCPUs (AMD EPYC, Intel Xeon).", "RPBE single point on a slab in our DFT code, with a search for lower electronic states, 2 runs (210 to 222 atoms): 176 to 217 s each on 32 vCPUs (Intel Xeon).", "rev-vdW-DF2 single point on a slab in our DFT code, with a search for lower electronic states (210 atoms): 254 s on 16 vCPUs (Intel Xeon).", "rev-vdW-DF2 force constants of an adsorbate by finite differences in our DFT code, 2 runs (222 atoms): 1,990 to 6,064 s each on 16 vCPUs (AMD EPYC, Intel Xeon)."]}